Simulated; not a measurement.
{"formula": "LiCa7Ge3H3", "space_group": "Pnma", "property": "point defect", "of": {"defect": "Li vacancy"}, "method": {"name": "DD-RSH-CAM supercell at one k-point, with the atoms held where r²SCAN left them after a search in PBEsol, and corrected for its size", "program": "VASP 6.6.1, with our DFT code for the band gap and the permittivities, and pydefect 0.10.1 for the correction"}, "notes": ["Charges from +1 to −1 were calculated, in a supercell of 112 atoms whose images lie 13.1 Å apart. There, at one mean-value k-point, away from Γ, VASP relaxed eight defect structures with PBEsol, and then, with r²SCAN, the best at each charge that the defect held. A relaxation stops, often at its first step in the second functional, once it is predicted to gain under 4 meV more in the first or 8 meV in the second, and that gain is counted. One that runs out of steps may have up to 50 meV left. The size correction (after Kumagai and Oba) uses a static permittivity of 21 to 31 by axis."], "caution": "Some of these results are doubtful; see the notes after them.", "values": {"host_band_gap_eV": 1.24, "stable_charges": [0, -1], "transition_levels": [{"charges": "0/-1", "above_valence_band_eV": null, "below_conduction_band_eV": null}]}, "structure": {"cell": {"a": 9.822, "b": 13.714, "c": 8.727}, "sites": [["Li", "4c", 0.135, 0.25, 0.2443], ["Ca", "4c", 0.3838, 0.25, 0.8047], ["Ca", "8d", 0.0892, 0.1101, 0.945], ["Ca", "8d", 0.1135, 0.6105, 0.6698], ["Ca", "8d", 0.1847, 0.119, 0.5457], ["Ge", "4c", 0.3929, 0.25, 0.4235], ["Ge", "8d", 0.1317, 0.5251, 0.2875], ["H", "4c", 0.0234, 0.25, 0.4597], ["H", "4c", 0.1334, 0.25, 0.748], ["H", "4c", 0.2479, 0.25, 0.0408]], "relaxed_in": "r²SCAN", "starting_structure": "a calculated one from the Materials Project"}, "ground_state": {"method": "r²SCAN", "program": "our DFT code", "energy_above_hull_meV_per_atom": 0, "magnetic_order": "none"}, "notes_on_the_results": {"notes": ["VASP then ran DD-RSH-CAM on three of the defect's structures and on the perfect cell, with the atoms held. Those are the states that were stable in r²SCAN or might become so, and the hybrid hasn't tested any other charge. The valence-band top is the perfect cell's highest level, moved by r²SCAN's step from its k-point to the true top, and the gap of 1.2 eV is DD-RSH-CAM's by our DFT code. DD-RSH-CAM's share of exact exchange falls from 100% at short range to 9% at long range, which is the inverse of the crystal's electronic permittivity, and is half way between at 0.4 Å.", "A carrier is widely spread in the hybrid. In so small a cell its exchange with itself and the size correction then make its level too deep, so that isn't settled. In our tests such acceptors came out 0.15 to 0.35 eV deeper than measured.", "As the Fermi level rises through the gap, the defect's charge goes from 0 to −1. (0/−1) isn't settled, and came out 0.21 eV above the valence-band top and 1.03 eV below the conduction-band bottom. No positive state was found to be stable in the gap (though the crossing (+1/0) lies only 0.05 eV inside the valence band).", "Counting from the valence-band top, the study from r²SCAN's energies, in HSE06's gap of 1.2 eV, has (0/−1) not settled.", "At a charge of −1, its 2 nearest H (at first 2.09 to 2.18 Å away) move about 0.15 Å outwards. At a charge of 0, with one unpaired electron, its 2 nearest H (at first 2.09 to 2.18 Å away) move about 0.15 Å outwards.", "At a charge of 0 a carrier has a wide orbital, which in so small a cell gains up to 0.13 eV too much by exchange with itself, so it may be bound that much less.", "Not every starting structure settled in the search for a distortion that traps a hole at a charge of −1, so a lower state at a charge of 0 may have been missed.", "The remaining notes are on the crystal's structure and ground state.", "At its size, the gap in r²SCAN is typically 20 to 40% too narrow, by our tests, and can be under half the real one."], "on_the_method": {"known_error": "This sort of defect wasn't checked systematically, but donors' levels deeper than 0.1 eV were 0.4 eV from measured ones on average, and anion vacancies' 0.2 eV."}}, "run_times": {"this_property": ["Our DFT code, r²SCAN DFPT permittivity and Born charges with their ground state (56 atoms, 24 k-points, further k-points of its own for the field's response): 12 min on 16 vCPUs (Intel Xeon).", "Our DFT code, RPA@r²SCAN dielectric matrix at one q-point with its ground state (56 atoms, 1 k-point, 4,904 empty bands, 100 eV screening cutoff): 24 min on 16 vCPUs (Intel Xeon).", "Our DFT code, DD-RSH-CAM single point (56 atoms, 4 k-points): 5.9 min on 32 vCPUs (Intel Xeon).", "Our DFT code, DD-RSH-CAM's screened stand-in single point with band energies (56 atoms, 4 k-points, bands at 1 k-point): 7.2 min on 32 vCPUs (Intel Xeon).", "Our DFT code, r²SCAN single point (56 atoms, 8 k-points): 48 s on 4 vCPUs (Intel Xeon).", "Our DFT code, HSE06 single point with band energies (56 atoms, 4 k-points, bands at 1 k-point): 3.8 min on 32 vCPUs (Intel Xeon).", "Our DFT code, r²SCAN single point with band energies (56 atoms, 24 k-points, bands at 4 k-points): 18 s on 16 vCPUs (AMD EPYC).", "Our DFT code, r²SCAN DFPT Γ-point phonons, permittivity and Born charges with their ground state (56 atoms, 24 k-points, further k-points of its own for the field's response): 9.5 min on 16 vCPUs (AMD EPYC).", "pydefect, finite-size charge corrections, 16 runs: 2 to 4 s each on 4 vCPUs, summing to 38 s.", "Its runs, timed or not, include those on the perfect crystal, and the semilocal search for the defect's structures."]}}